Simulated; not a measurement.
{"material": "amorphous In₀.₅Mg₀.₅O₀.₇₆N₀.₃₃ on GaN", "family": "amorphous insulators on GaN and silicon carbide", "design": {"channel": "GaN", "host": "Mg", "guest": "In", "share": 0.5, "nitrogen": 0.3}, "what": "one periodic stack of amorphous In₀.₅Mg₀.₅O₀.₇₆N₀.₃₃ and GaN(0001), with two interfaces", "formula": "Ga120In33Mg33H18N143O57", "method": "Quenched from the melt with the learned potential PET-MAD, and partly relaxed in r²SCAN with the channel's inner planes held. The barriers use this stack's line-up, HSE06 edges for the channel, and dielectric-dependent PBE0 edges for the vibrating glass. The channel is two mirrored halves, whose backs are capped with hydrogen and face each other across a gap.", "check_against_measurements": {"summary": "Barriers for holes were compared with 18 photoemission values from three groups, mostly of simple oxides on GaN. A change of insulator within one group's values was 0.63 eV off, against 1.03 eV for predicting no change, but among the metal oxides alone it was hardly better than predicting no change. Barriers for electrons failed the same check (1.6 eV off, no better than no change), and oxynitrides, the interface's own dipole and the other properties are unchecked.", "properties": {"barrier for holes": {"bar": "missed, with an error in a change of 0.63 eV, where 0.5 was allowed and predicting no change gives 1.03", "least_change_taken_as_resolved": "0.65 eV"}}, "failed": {"barrier for electrons": "an error in a change of 1.63 eV, against a bar of 0.50 and 1.60 for predicting no change"}}, "known_limit": "Against 12 measured cases on GaN and SiC, ten of this method's conduction edges were within about 0.8 eV, as often high as low. MgO's was about 3 eV too low, and that of an oxide of Al and Ti 1.5 eV too high. So a change in the barrier for electrons between insulators was no better than predicting none.", "caveats": ["By our own rule, a cell is partly crystallised if its cations' strongest Bragg peak is over half a perfect crystal's. Glassy ones have 0.15 to 0.4 of it, and some lie between.", "The hybrid's gaps of these glasses can miss those of real films by about 2 eV either way. Silica's is 9.9 eV against a measured 8.9 (Afanas'ev and Stesmans, 2000), and MgO's barriers on GaN are 2.3 eV for holes and 0.1 for electrons, against a measured 1.2 and 2.8 (Supardan and colleagues, 2019)."], "why_null": "On GaN, this method put the conduction edge about 3 eV too low for MgO, and 1.5 eV too high for an oxide of Al and Ti, so it gives no barrier for electrons for insulators like those.", "against_photoemission": "This very pair wasn't compared. In the check's MgO on GaN, the insulator's conduction edge over the channel's valence edge is 2.91 eV below one group's measured value, and the barrier for holes is 1.12 eV above one group's measured value. Nitrogen moves the valence edge, and this design may miss by another amount.", "quench_ps": 13.8, "partly_crystallised": false, "strongest_bragg_peak_of_the_cations": 0.312, "barriers_ev": {"electrons": null, "holes": 0.254}, "r2scan_gap_at_one_k_point_ev": 0.718, "largest_force_left_ev_angstrom": 0.054, "structure_from_learned_potential": {"lattice_angstrom": [[9.567, 5.524, 0.0], [-9.567, 5.524, 0.0], [0.0, 0.0, 49.044]], "sites_fractional": [["Ga", 0.9997, 0.5012, 0.573], ["Ga", 0.1652, 0.8334, 0.5716], ["Ga", 0.997, 0.9949, 0.5717], ["Ga", 0.1678, 0.3328, 0.5699], ["Ga", 0.3313, 0.6687, 0.5718], ["Ga", 0.3322, 0.1657, 0.5735], ["Ga", 0.4998, 0.4978, 0.5726], ["Ga", 0.6657, 0.8311, 0.5724], ["Ga", 0.5009, 0.0009, 0.5735], ["Ga", 0.6694, 0.3316, 0.573], ["Ga", 0.8287, 0.6617, 0.5713], ["Ga", 0.8358, 0.1639, 0.5717], ["N", 0.1664, 0.6676, 0.5586], ["N", 0.3339, 0.9999, 0.5592], ["N", 0.1637, 0.1632, 0.5587], ["N", 0.335, 0.5018, 0.5594], ["N", 0.5002, 0.8336, 0.5595], ["N", 0.502, 0.3325, 0.5597], ["N", 0.6629, 0.6645, 0.5588], ["N", 0.8319, 0.9969, 0.5591], ["N", 0.6694, 0.1659, 0.5597], ["N", 0.8314, 0.4969, 0.5586], ["N", 0.9968, 0.8298, 0.5587], ["N", 0.9997, 0.332, 0.5589], ["Ga", 0.1664, 0.6667, 0.5192], ["Ga", 0.3337, 0.0002, 0.5196], ["Ga", 0.1666, 0.1657, 0.5191], ["Ga", 0.3343, 0.5009, 0.5192], ["Ga", 0.5001, 0.8338, 0.5196], ["Ga", 0.5004, 0.3331, 0.5197], ["Ga", 0.6661, 0.6663, 0.5192], ["Ga", 0.8332, 0.9995, 0.5191], ["Ga", 0.6667, 0.1667, 0.5195], ["Ga", 0.833, 0.4992, 0.5193], ["Ga", 0.9997, 0.8328, 0.5191], ["Ga", 0.9996, 0.3335, 0.5192], ["N", 0.0, 0.5, 0.5061], ["N", 0.1667, 0.8333, 0.5061], ["N", 0.0, 0.0, 0.5061], ["N", 0.1667, 0.3333, 0.5061], ["N", 0.3333, 0.6667, 0.5061], ["N", 0.3333, 0.1667, 0.5061], ["N", 0.5, 0.5, 0.5061], ["N", 0.6667, 0.8333, 0.5061], ["N", 0.5, 0.0, 0.5061], ["N", 0.6667, 0.3333, 0.5061], ["N", 0.8333, 0.6667, 0.5061], ["N", 0.8333, 0.1667, 0.5061], ["Ga", 0.0, 0.5, 0.4662], ["Ga", 0.1667, 0.8333, 0.4662], ["Ga", 0.0, 0.0, 0.4662], ["Ga", 0.1667, 0.3333, 0.4662], ["Ga", 0.3333, 0.6667, 0.4662], ["Ga", 0.3333, 0.1667, 0.4662], ["Ga", 0.5, 0.5, 0.4662], ["Ga", 0.6667, 0.8333, 0.4662], ["Ga", 0.5, 0.0, 0.4662], ["Ga", 0.6667, 0.3333, 0.4662], ["Ga", 0.8333, 0.6667, 0.4662], ["Ga", 0.8333, 0.1667, 0.4662], ["N", 0.1667, 0.6667, 0.4531], ["N", 0.3333, 1.0, 0.4531], ["N", 0.1667, 0.1667, 0.4531], ["N", 0.3333, 0.5, 0.4531], ["N", 0.5, 0.8333, 0.4531], ["N", 0.5, 0.3333, 0.4531], ["N", 0.6667, 0.6667, 0.4531], ["N", 0.8333, 1.0, 0.4531], ["N", 0.6667, 0.1667, 0.4531], ["N", 0.8333, 0.5, 0.4531], ["N", 0.0, 0.8333, 0.4531], ["N", 1.0, 0.3333, 0.4531], ["Ga", 0.1667, 0.6667, 0.4132], ["Ga", 0.3333, 1.0, 0.4132], ["Ga", 0.1667, 0.1667, 0.4132], ["Ga", 0.3333, 0.5, 0.4132], ["Ga", 0.5, 0.8333, 0.4132], ["Ga", 0.5, 0.3333, 0.4132], ["Ga", 0.6667, 0.6667, 0.4132], ["Ga", 0.8333, 1.0, 0.4132], ["Ga", 0.6667, 0.1667, 0.4132], ["Ga", 0.8333, 0.5, 0.4132], ["Ga", 0.0, 0.8333, 0.4132], ["Ga", 1.0, 0.3333, 0.4132], ["N", 0.0, 0.5, 0.4002], ["N", 0.1667, 0.8333, 0.4002], ["N", 0.0, 0.0, 0.4002], ["N", 0.1667, 0.3333, 0.4002], ["N", 0.3333, 0.6667, 0.4002], ["N", 0.3333, 0.1667, 0.4002], ["N", 0.5, 0.5, 0.4002], ["N", 0.6667, 0.8333, 0.4002], ["N", 0.5, 0.0, 0.4002], ["N", 0.6667, 0.3333, 0.4002], ["N", 0.8333, 0.6667, 0.4002], ["N", 0.8333, 0.1667, 0.4002], ["Ga", 0.0, 0.5, 0.3603], ["Ga", 0.1667, 0.8333, 0.3603], ["Ga", 0.0, 0.0, 0.3603], ["Ga", 0.1667, 0.3333, 0.3603], ["Ga", 0.3333, 0.6667, 0.3603], ["Ga", 0.3333, 0.1667, 0.3603], ["Ga", 0.5, 0.5, 0.3603], ["Ga", 0.6667, 0.8333, 0.3603], ["Ga", 0.5, 0.0, 0.3603], ["Ga", 0.6667, 0.3333, 0.3603], ["Ga", 0.8333, 0.6667, 0.3603], ["Ga", 0.8333, 0.1667, 0.3603], ["N", 0.1667, 0.6667, 0.3472], ["N", 0.3333, 1.0, 0.3472], ["N", 0.1667, 0.1667, 0.3472], ["N", 0.3333, 0.5, 0.3472], ["N", 0.5, 0.8333, 0.3472], ["N", 0.5, 0.3333, 0.3472], ["N", 0.6667, 0.6667, 0.3472], ["N", 0.8333, 1.0, 0.3472], ["N", 0.6667, 0.1667, 0.3472], ["N", 0.8333, 0.5, 0.3472], ["N", 0.0, 0.8333, 0.3472], ["N", 1.0, 0.3333, 0.3472], ["H", 0.3333, 1.0, 0.3264], ["H", 0.1667, 0.1667, 0.3264], ["H", 0.3333, 0.5, 0.3264], ["H", 0.5, 0.8333, 0.3264], ["H", 0.6667, 0.6667, 0.3264], ["H", 0.6667, 0.1667, 0.3264], ["H", 0.8333, 0.5, 0.3264], ["H", 0.0, 0.8333, 0.3264], ["H", 1.0, 0.3333, 0.3264], ["Ga", 0.9954, 0.4945, 0.9991], ["Ga", 0.1628, 0.8279, 0.0012], ["Ga", 0.9999, 0.9997, 0.9964], ["Ga", 0.1658, 0.3334, 0.9987], ["Ga", 0.3289, 0.666, 0.9993], ["Ga", 0.3299, 0.1653, 0.0004], ["Ga", 0.4975, 0.498, 0.0007], ["Ga", 0.6686, 0.831, 0.9998], ["Ga", 0.5007, 0.9992, 0.0005], ["Ga", 0.6623, 0.3268, 0.0005], ["Ga", 0.8307, 0.6622, 0.0008], ["Ga", 0.8336, 0.1628, 0.9992], ["N", 0.1621, 0.6623, 0.0136], ["N", 0.3317, 0.9974, 0.0128], ["N", 0.163, 0.1652, 0.0123], ["N", 0.3308, 0.4994, 0.0129], ["N", 0.5002, 0.8315, 0.0125], ["N", 0.4974, 0.3307, 0.0134], ["N", 0.6649, 0.6641, 0.0134], ["N", 0.8346, 0.9974, 0.0123], ["N", 0.6677, 0.1633, 0.0132], ["N", 0.8288, 0.495, 0.0132], ["N", 0.9976, 0.8329, 0.0124], ["N", 0.9986, 0.3291, 0.0128], ["Ga", 0.1661, 0.6657, 0.053], ["Ga", 0.3333, 0.9999, 0.0529], ["Ga", 0.1655, 0.1664, 0.0522], ["Ga", 0.3325, 0.4997, 0.0526], ["Ga", 0.5001, 0.8328, 0.0526], ["Ga", 0.4999, 0.3331, 0.053], ["Ga", 0.6665, 0.6665, 0.053], ["Ga", 0.8342, 0.9999, 0.0523], ["Ga", 0.6674, 0.1663, 0.053], ["Ga", 0.8332, 0.4993, 0.0529], ["Ga", 0.9997, 0.8342, 0.0525], ["Ga", 0.0001, 0.3328, 0.0525], ["N", 0.0, 0.5, 0.066], ["N", 0.1667, 0.8333, 0.066], ["N", 0.0, 0.0, 0.066], ["N", 0.1667, 0.3333, 0.066], ["N", 0.3333, 0.6667, 0.066], ["N", 0.3333, 0.1667, 0.066], ["N", 0.5, 0.5, 0.066], ["N", 0.6667, 0.8333, 0.066], ["N", 0.5, 0.0, 0.066], ["N", 0.6667, 0.3333, 0.066], ["N", 0.8333, 0.6667, 0.066], ["N", 0.8333, 0.1667, 0.066], ["Ga", 0.0, 0.5, 0.1059], ["Ga", 0.1667, 0.8333, 0.1059], ["Ga", 0.0, 0.0, 0.1059], ["Ga", 0.1667, 0.3333, 0.1059], ["Ga", 0.3333, 0.6667, 0.1059], ["Ga", 0.3333, 0.1667, 0.1059], ["Ga", 0.5, 0.5, 0.1059], ["Ga", 0.6667, 0.8333, 0.1059], ["Ga", 0.5, 0.0, 0.1059], ["Ga", 0.6667, 0.3333, 0.1059], ["Ga", 0.8333, 0.6667, 0.1059], ["Ga", 0.8333, 0.1667, 0.1059], ["N", 0.1667, 0.6667, 0.119], ["N", 0.3333, 1.0, 0.119], ["N", 0.1667, 0.1667, 0.119], ["N", 0.3333, 0.5, 0.119], ["N", 0.5, 0.8333, 0.119], ["N", 0.5, 0.3333, 0.119], ["N", 0.6667, 0.6667, 0.119], ["N", 0.8333, 1.0, 0.119], ["N", 0.6667, 0.1667, 0.119], ["N", 0.8333, 0.5, 0.119], ["N", 0.0, 0.8333, 0.119], ["N", 1.0, 0.3333, 0.119], ["Ga", 0.1667, 0.6667, 0.1589], ["Ga", 0.3333, 1.0, 0.1589], ["Ga", 0.1667, 0.1667, 0.1589], ["Ga", 0.3333, 0.5, 0.1589], ["Ga", 0.5, 0.8333, 0.1589], ["Ga", 0.5, 0.3333, 0.1589], ["Ga", 0.6667, 0.6667, 0.1589], ["Ga", 0.8333, 1.0, 0.1589], ["Ga", 0.6667, 0.1667, 0.1589], ["Ga", 0.8333, 0.5, 0.1589], ["Ga", 0.0, 0.8333, 0.1589], ["Ga", 1.0, 0.3333, 0.1589], ["N", 0.0, 0.5, 0.1719], ["N", 0.1667, 0.8333, 0.1719], ["N", 0.0, 0.0, 0.1719], ["N", 0.1667, 0.3333, 0.1719], ["N", 0.3333, 0.6667, 0.1719], ["N", 0.3333, 0.1667, 0.1719], ["N", 0.5, 0.5, 0.1719], ["N", 0.6667, 0.8333, 0.1719], ["N", 0.5, 0.0, 0.1719], ["N", 0.6667, 0.3333, 0.1719], ["N", 0.8333, 0.6667, 0.1719], ["N", 0.8333, 0.1667, 0.1719], ["Ga", 0.0, 0.5, 0.2118], ["Ga", 0.1667, 0.8333, 0.2118], ["Ga", 0.0, 0.0, 0.2118], ["Ga", 0.1667, 0.3333, 0.2118], ["Ga", 0.3333, 0.6667, 0.2118], ["Ga", 0.3333, 0.1667, 0.2118], ["Ga", 0.5, 0.5, 0.2118], ["Ga", 0.6667, 0.8333, 0.2118], ["Ga", 0.5, 0.0, 0.2118], ["Ga", 0.6667, 0.3333, 0.2118], ["Ga", 0.8333, 0.6667, 0.2118], ["Ga", 0.8333, 0.1667, 0.2118], ["N", 0.1667, 0.6667, 0.2249], ["N", 0.3333, 1.0, 0.2249], ["N", 0.1667, 0.1667, 0.2249], ["N", 0.3333, 0.5, 0.2249], ["N", 0.5, 0.8333, 0.2249], ["N", 0.5, 0.3333, 0.2249], ["N", 0.6667, 0.6667, 0.2249], ["N", 0.8333, 1.0, 0.2249], ["N", 0.6667, 0.1667, 0.2249], ["N", 0.8333, 0.5, 0.2249], ["N", 0.0, 0.8333, 0.2249], ["N", 1.0, 0.3333, 0.2249], ["H", 0.3333, 1.0, 0.2457], ["H", 0.1667, 0.1667, 0.2457], ["H", 0.3333, 0.5, 0.2457], ["H", 0.5, 0.8333, 0.2457], ["H", 0.6667, 0.6667, 0.2457], ["H", 0.6667, 0.1667, 0.2457], ["H", 0.8333, 0.5, 0.2457], ["H", 0.0, 0.8333, 0.2457], ["H", 1.0, 0.3333, 0.2457], ["O", 0.8509, 0.1554, 0.6113], ["In", 0.3322, 0.0074, 0.6295], ["In", 0.6636, 0.3326, 0.887], ["O", 0.1542, 0.074, 0.8634], ["In", 0.3369, 0.5098, 0.6324], ["O", 0.9845, 0.6621, 0.6533], ["N", 0.6257, 0.9664, 0.912], ["Mg", 0.9523, 0.3401, 0.8848], ["O", 0.1291, 0.7557, 0.7517], ["O", 0.9931, 0.6813, 0.9139], ["O", 0.87, 0.3174, 0.7531], ["N", 0.4678, 0.2859, 0.8077], ["O", 0.0179, 0.199, 0.911], ["Mg", 0.3035, 0.5792, 0.8822], ["In", 0.6319, 0.8022, 0.8889], ["N", 0.9711, 0.616, 0.7081], ["Mg", 0.3292, 0.9986, 0.9493], ["O", 0.6792, 0.493, 0.6595], ["Mg", 0.1345, 0.944, 0.7558], ["Mg", 0.9948, 0.3184, 0.9414], ["Mg", 0.8324, 0.5102, 0.629], ["O", 0.9623, 0.4805, 0.855], ["In", 0.9603, 0.3565, 0.8193], ["Mg", 0.6606, 0.6494, 0.9425], ["O", 0.9073, 0.1597, 0.7927], ["O", 0.4961, 0.4954, 0.9628], ["O", 0.6758, 0.8246, 0.9614], ["N", 0.659, 0.4835, 0.9171], ["In", 0.0168, 0.3534, 0.6282], ["O", 0.3427, 0.2686, 0.9132], ["In", 0.1742, 0.8038, 0.7056], ["N", 0.0101, 0.0081, 0.9568], ["N", 0.4953, 0.1475, 0.8685], ["N", 0.6514, 0.979, 0.6632], ["N", 0.372, 0.3515, 0.7015], ["O", 0.164, 0.8278, 0.9625], ["O", 0.6687, 0.8256, 0.6104], ["In", 0.4557, 0.4298, 0.8344], ["Mg", 0.8323, 0.5341, 0.8361], ["In", 0.0572, 0.9168, 0.8348], ["Mg", 0.6733, 0.1561, 0.9417], ["In", 0.8357, 0.9817, 0.6376], ["O", 0.1113, 0.5353, 0.7947], ["Mg", 0.8526, 0.6801, 0.6827], ["N", 0.4849, 0.6057, 0.8122], ["Mg", 0.6353, 0.781, 0.6865], ["In", 0.3019, 0.5254, 0.7886], ["O", 0.7749, 0.7672, 0.7103], ["O", 0.5078, 0.6628, 0.6562], ["N", 0.1108, 0.4241, 0.719], ["Mg", 0.3083, 0.1119, 0.8874], ["O", 0.0034, 0.0131, 0.7547], ["In", 0.1465, 0.6432, 0.941], ["In", 0.0156, 0.5082, 0.6796], ["Mg", 0.1512, 0.1586, 0.6235], ["Mg", 0.5074, 0.845, 0.746], ["N", 0.2305, 0.3205, 0.7737], ["O", 0.6746, 0.3287, 0.6124], ["O", 0.3856, 0.9095, 0.7184], ["O", 0.3017, 0.9634, 0.9108], ["O", 0.9589, 0.2247, 0.8522], ["In", 0.3136, 0.5193, 0.7002], ["In", 0.4843, 0.4622, 0.8934], ["O", 0.9926, 0.9846, 0.6103], ["O", 0.6419, 0.3017, 0.9628], ["Mg", 0.7213, 0.7148, 0.8279], ["Mg", 0.3424, 0.5075, 0.9456], ["In", 0.1993, 0.7638, 0.7919], ["O", 0.9004, 0.1215, 0.7154], ["O", 0.6086, 0.2092, 0.7101], ["O", 0.9557, 0.7268, 0.8579], ["N", 0.3285, 0.1759, 0.6112], ["Mg", 0.1792, 0.1871, 0.9406], ["Mg", 0.5075, 0.3281, 0.6282], ["O", 0.1728, 0.3411, 0.96], ["O", 0.616, 0.0526, 0.7527], ["O", 0.593, 0.4807, 0.7497], ["N", 0.1791, 0.4753, 0.6615], ["Mg", 0.9735, 0.8049, 0.6277], ["Mg", 0.8148, 0.6552, 0.8903], ["Mg", 0.9301, 0.9568, 0.7178], ["Mg", 0.8603, 0.9578, 0.7815], ["In", 0.9908, 0.8255, 0.9417], ["O", 0.6684, 0.8461, 0.8487], ["Mg", 0.6635, 0.6556, 0.6321], ["O", 0.4986, 0.4941, 0.6116], ["O", 0.3251, 0.672, 0.6106], ["In", 0.4557, 0.9563, 0.8867], ["O", 0.4936, 0.6958, 0.7183], ["Mg", 0.1164, 0.2202, 0.8736], ["O", 0.8125, 0.6531, 0.6085], ["Mg", 0.4938, 0.3307, 0.9458], ["N", 0.6488, 0.5151, 0.8596], ["O", 0.8804, 0.9138, 0.8189], ["O", 0.1537, 0.8356, 0.6097], ["N", 0.9991, 0.5093, 0.6105], ["N", 0.5088, 0.005, 0.6121], ["In", 0.5478, 0.8185, 0.8073], ["O", 0.831, 0.1554, 0.9608], ["O", 0.1285, 0.5187, 0.903], ["Mg", 0.013, 0.2539, 0.6866], ["N", 0.4275, 0.1601, 0.6647], ["O", 0.3296, 0.1235, 0.7534], ["In", 0.8461, 0.0084, 0.9333], ["Mg", 0.2832, 0.153, 0.7918], ["In", 0.8161, 0.4689, 0.9406], ["O", 0.8257, 0.8059, 0.6551], ["O", 0.1754, 0.3331, 0.6085], ["O", 0.6329, 0.0313, 0.8152], ["In", 0.5634, 0.1799, 0.828], ["O", 0.3292, 0.1644, 0.9626], ["Mg", 0.6467, 0.6806, 0.7418], ["O", 0.2993, 0.8445, 0.6608], ["In", 0.5022, 0.8251, 0.9434], ["O", 0.8746, 0.2989, 0.6629], ["In", 0.5624, 0.3492, 0.6898], ["O", 0.5012, 0.0046, 0.962], ["O", 0.7953, 0.6224, 0.8049], ["In", 0.0951, 0.6693, 0.8771], ["N", 0.8018, 0.3058, 0.9122], ["O", 0.3103, 0.7563, 0.8691], ["In", 0.5014, 0.8318, 0.633], ["In", 0.24, 0.1439, 0.6844], ["O", 0.1152, 0.9601, 0.7067], ["O", 0.0716, 0.1464, 0.661], ["In", 0.4908, 0.0153, 0.6827], ["O", 0.824, 0.6562, 0.9627], ["N", 0.985, 0.4777, 0.9613], ["In", 0.0161, 0.5256, 0.7433], ["N", 0.3256, 0.6669, 0.9606], ["N", 0.465, 0.6301, 0.9101], ["Mg", 0.8187, 0.0433, 0.8339], ["Mg", 0.1564, 0.6828, 0.6308], ["In", 0.6606, 0.4363, 0.7868], ["O", 0.8025, 0.8055, 0.9115], ["Mg", 0.7578, 0.1762, 0.7253], ["In", 0.0308, 0.2395, 0.7527], ["N", 0.7585, 0.3341, 0.8095], ["O", 0.3769, 0.7536, 0.7787], ["Mg", 0.7389, 0.1696, 0.7826], ["N", 0.1804, 0.938, 0.8004], ["Mg", 0.4721, 0.088, 0.74], ["In", 0.378, 0.3339, 0.7449], ["O", 0.3006, 0.4085, 0.8649], ["O", 0.6653, 0.8274, 0.7689], ["In", 0.6879, 0.1628, 0.6343]]}, "structure_after_r2scan": {"lattice_angstrom": [[9.567, 5.524, 0.0], [-9.567, 5.524, 0.0], [0.0, 0.0, 49.044]], "sites_fractional": [["Ga", 0.0004, 0.504, 0.573], ["Ga", 0.166, 0.8358, 0.5714], ["Ga", 0.9972, 0.9966, 0.5719], ["Ga", 0.1679, 0.334, 0.5701], ["Ga", 0.332, 0.6697, 0.5718], ["Ga", 0.3325, 0.1679, 0.5733], ["Ga", 0.5003, 0.4994, 0.5728], ["Ga", 0.6647, 0.8315, 0.5728], ["Ga", 0.5033, 0.0032, 0.5733], ["Ga", 0.6704, 0.3337, 0.573], ["Ga", 0.8292, 0.6635, 0.5715], ["Ga", 0.8364, 0.1657, 0.5717], ["N", 0.1675, 0.6698, 0.5586], ["N", 0.3353, 0.002, 0.5593], ["N", 0.1637, 0.1645, 0.5588], ["N", 0.3354, 0.5027, 0.5595], ["N", 0.5005, 0.8347, 0.5595], ["N", 0.5029, 0.3346, 0.5598], ["N", 0.6633, 0.6659, 0.5591], ["N", 0.8315, 0.9977, 0.5594], ["N", 0.671, 0.1686, 0.5596], ["N", 0.832, 0.4992, 0.5587], ["N", 0.9972, 0.8316, 0.5589], ["N", 0.0004, 0.3342, 0.5591], ["Ga", 0.1666, 0.6671, 0.5192], ["Ga", 0.3339, 0.0005, 0.5196], ["Ga", 0.1665, 0.1659, 0.5191], ["Ga", 0.3344, 0.501, 0.5192], ["Ga", 0.5002, 0.8339, 0.5195], ["Ga", 0.5007, 0.3335, 0.5197], ["Ga", 0.6661, 0.6665, 0.5193], ["Ga", 0.833, 0.9995, 0.5193], ["Ga", 0.667, 0.1671, 0.5195], ["Ga", 0.833, 0.4996, 0.5193], ["Ga", 0.9997, 0.833, 0.5191], ["Ga", 0.9997, 0.3337, 0.5192], ["N", 0.0, 0.5, 0.5061], ["N", 0.1667, 0.8333, 0.5061], ["N", 0.0, 0.0, 0.5061], ["N", 0.1667, 0.3333, 0.5061], ["N", 0.3333, 0.6667, 0.5061], ["N", 0.3333, 0.1667, 0.5061], ["N", 0.5, 0.5, 0.5061], ["N", 0.6667, 0.8333, 0.5061], ["N", 0.5, 0.0, 0.5061], ["N", 0.6667, 0.3333, 0.5061], ["N", 0.8333, 0.6667, 0.5061], ["N", 0.8333, 0.1667, 0.5061], ["Ga", 0.0, 0.5, 0.4662], ["Ga", 0.1667, 0.8333, 0.4662], ["Ga", 0.0, 0.0, 0.4662], ["Ga", 0.1667, 0.3333, 0.4662], ["Ga", 0.3333, 0.6667, 0.4662], ["Ga", 0.3333, 0.1667, 0.4662], ["Ga", 0.5, 0.5, 0.4662], ["Ga", 0.6667, 0.8333, 0.4662], ["Ga", 0.5, 0.0, 0.4662], ["Ga", 0.6667, 0.3333, 0.4662], ["Ga", 0.8333, 0.6667, 0.4662], ["Ga", 0.8333, 0.1667, 0.4662], ["N", 0.1667, 0.6667, 0.4531], ["N", 0.3333, 1.0, 0.4531], ["N", 0.1667, 0.1667, 0.4531], ["N", 0.3333, 0.5, 0.4531], ["N", 0.5, 0.8333, 0.4531], ["N", 0.5, 0.3333, 0.4531], ["N", 0.6667, 0.6667, 0.4531], ["N", 0.8333, 1.0, 0.4531], ["N", 0.6667, 0.1667, 0.4531], ["N", 0.8333, 0.5, 0.4531], ["N", 0.0, 0.8333, 0.4531], ["N", 1.0, 0.3333, 0.4531], ["Ga", 0.1667, 0.6667, 0.4132], ["Ga", 0.3333, 1.0, 0.4132], ["Ga", 0.1667, 0.1667, 0.4132], ["Ga", 0.3333, 0.5, 0.4132], ["Ga", 0.5, 0.8333, 0.4132], ["Ga", 0.5, 0.3333, 0.4132], ["Ga", 0.6667, 0.6667, 0.4132], ["Ga", 0.8333, 1.0, 0.4132], ["Ga", 0.6667, 0.1667, 0.4132], ["Ga", 0.8333, 0.5, 0.4132], ["Ga", 0.0, 0.8333, 0.4132], ["Ga", 1.0, 0.3333, 0.4132], ["N", 0.0, 0.5, 0.4002], ["N", 0.1667, 0.8333, 0.4002], ["N", 0.0, 0.0, 0.4002], ["N", 0.1667, 0.3333, 0.4002], ["N", 0.3333, 0.6667, 0.4002], ["N", 0.3333, 0.1667, 0.4002], ["N", 0.5, 0.5, 0.4002], ["N", 0.6667, 0.8333, 0.4002], ["N", 0.5, 0.0, 0.4002], ["N", 0.6667, 0.3333, 0.4002], ["N", 0.8333, 0.6667, 0.4002], ["N", 0.8333, 0.1667, 0.4002], ["Ga", 0.0, 0.5, 0.3603], ["Ga", 0.1667, 0.8333, 0.3603], ["Ga", 0.0, 0.0, 0.3603], ["Ga", 0.1667, 0.3333, 0.3603], ["Ga", 0.3333, 0.6667, 0.3603], ["Ga", 0.3333, 0.1667, 0.3603], ["Ga", 0.5, 0.5, 0.3603], ["Ga", 0.6667, 0.8333, 0.3603], ["Ga", 0.5, 0.0, 0.3603], ["Ga", 0.6667, 0.3333, 0.3603], ["Ga", 0.8333, 0.6667, 0.3603], ["Ga", 0.8333, 0.1667, 0.3603], ["N", 0.1667, 0.6667, 0.3472], ["N", 0.3333, 1.0, 0.3472], ["N", 0.1667, 0.1667, 0.3472], ["N", 0.3333, 0.5, 0.3472], ["N", 0.5, 0.8333, 0.3472], ["N", 0.5, 0.3333, 0.3472], ["N", 0.6667, 0.6667, 0.3472], ["N", 0.8333, 1.0, 0.3472], ["N", 0.6667, 0.1667, 0.3472], ["N", 0.8333, 0.5, 0.3472], ["N", 0.0, 0.8333, 0.3472], ["N", 1.0, 0.3333, 0.3472], ["H", 0.3333, 1.0, 0.3264], ["H", 0.1667, 0.1667, 0.3264], ["H", 0.3333, 0.5, 0.3264], ["H", 0.5, 0.8333, 0.3264], ["H", 0.6667, 0.6667, 0.3264], ["H", 0.6667, 0.1667, 0.3264], ["H", 0.8333, 0.5, 0.3264], ["H", 0.0, 0.8333, 0.3264], ["H", 1.0, 0.3333, 0.3264], ["Ga", 0.9979, 0.4972, 0.9992], ["Ga", 0.1651, 0.8307, 0.0012], ["Ga", 0.0021, 0.0025, 0.9968], ["Ga", 0.1683, 0.3364, 0.9989], ["Ga", 0.3312, 0.6691, 0.9994], ["Ga", 0.3319, 0.168, 0.0003], ["Ga", 0.4998, 0.5009, 0.0009], ["Ga", 0.6704, 0.8337, 0.9999], ["Ga", 0.5029, 0.002, 0.0005], ["Ga", 0.6641, 0.3291, 0.0004], ["Ga", 0.8329, 0.6652, 0.0009], ["Ga", 0.8353, 0.1654, 0.9994], ["N", 0.1643, 0.6651, 0.0136], ["N", 0.3338, 0.0001, 0.0128], ["N", 0.1654, 0.168, 0.0124], ["N", 0.3332, 0.5023, 0.0129], ["N", 0.5024, 0.8344, 0.0126], ["N", 0.4994, 0.3332, 0.0133], ["N", 0.6671, 0.6668, 0.0134], ["N", 0.8364, 0.0, 0.0124], ["N", 0.6696, 0.1659, 0.0133], ["N", 0.8308, 0.4974, 0.0131], ["N", 1.0, 0.8355, 0.0125], ["N", 0.0005, 0.3316, 0.0128], ["Ga", 0.1662, 0.666, 0.053], ["Ga", 0.3336, 0.0002, 0.0528], ["Ga", 0.1658, 0.1668, 0.0523], ["Ga", 0.3327, 0.5001, 0.0527], ["Ga", 0.5003, 0.8333, 0.0526], ["Ga", 0.5, 0.3334, 0.053], ["Ga", 0.6667, 0.6668, 0.0531], ["Ga", 0.8344, 0.0003, 0.0523], ["Ga", 0.6676, 0.1667, 0.053], ["Ga", 0.8333, 0.4996, 0.0528], ["Ga", 1.0, 0.8345, 0.0526], ["Ga", 0.0003, 0.3331, 0.0525], ["N", 0.0, 0.5, 0.066], ["N", 0.1667, 0.8333, 0.066], ["N", 0.0, 0.0, 0.066], ["N", 0.1667, 0.3333, 0.066], ["N", 0.3333, 0.6667, 0.066], ["N", 0.3333, 0.1667, 0.066], ["N", 0.5, 0.5, 0.066], ["N", 0.6667, 0.8333, 0.066], ["N", 0.5, 0.0, 0.066], ["N", 0.6667, 0.3333, 0.066], ["N", 0.8333, 0.6667, 0.066], ["N", 0.8333, 0.1667, 0.066], ["Ga", 0.0, 0.5, 0.1059], ["Ga", 0.1667, 0.8333, 0.1059], ["Ga", 0.0, 0.0, 0.1059], ["Ga", 0.1667, 0.3333, 0.1059], ["Ga", 0.3333, 0.6667, 0.1059], ["Ga", 0.3333, 0.1667, 0.1059], ["Ga", 0.5, 0.5, 0.1059], ["Ga", 0.6667, 0.8333, 0.1059], ["Ga", 0.5, 0.0, 0.1059], ["Ga", 0.6667, 0.3333, 0.1059], ["Ga", 0.8333, 0.6667, 0.1059], ["Ga", 0.8333, 0.1667, 0.1059], ["N", 0.1667, 0.6667, 0.119], ["N", 0.3333, 1.0, 0.119], ["N", 0.1667, 0.1667, 0.119], ["N", 0.3333, 0.5, 0.119], ["N", 0.5, 0.8333, 0.119], ["N", 0.5, 0.3333, 0.119], ["N", 0.6667, 0.6667, 0.119], ["N", 0.8333, 1.0, 0.119], ["N", 0.6667, 0.1667, 0.119], ["N", 0.8333, 0.5, 0.119], ["N", 0.0, 0.8333, 0.119], ["N", 1.0, 0.3333, 0.119], ["Ga", 0.1667, 0.6667, 0.1589], ["Ga", 0.3333, 1.0, 0.1589], ["Ga", 0.1667, 0.1667, 0.1589], ["Ga", 0.3333, 0.5, 0.1589], ["Ga", 0.5, 0.8333, 0.1589], ["Ga", 0.5, 0.3333, 0.1589], ["Ga", 0.6667, 0.6667, 0.1589], ["Ga", 0.8333, 1.0, 0.1589], ["Ga", 0.6667, 0.1667, 0.1589], ["Ga", 0.8333, 0.5, 0.1589], ["Ga", 0.0, 0.8333, 0.1589], ["Ga", 1.0, 0.3333, 0.1589], ["N", 0.0, 0.5, 0.1719], ["N", 0.1667, 0.8333, 0.1719], ["N", 0.0, 0.0, 0.1719], ["N", 0.1667, 0.3333, 0.1719], ["N", 0.3333, 0.6667, 0.1719], ["N", 0.3333, 0.1667, 0.1719], ["N", 0.5, 0.5, 0.1719], ["N", 0.6667, 0.8333, 0.1719], ["N", 0.5, 0.0, 0.1719], ["N", 0.6667, 0.3333, 0.1719], ["N", 0.8333, 0.6667, 0.1719], ["N", 0.8333, 0.1667, 0.1719], ["Ga", 0.0, 0.5, 0.2118], ["Ga", 0.1667, 0.8333, 0.2118], ["Ga", 0.0, 0.0, 0.2118], ["Ga", 0.1667, 0.3333, 0.2118], ["Ga", 0.3333, 0.6667, 0.2118], ["Ga", 0.3333, 0.1667, 0.2118], ["Ga", 0.5, 0.5, 0.2118], ["Ga", 0.6667, 0.8333, 0.2118], ["Ga", 0.5, 0.0, 0.2118], ["Ga", 0.6667, 0.3333, 0.2118], ["Ga", 0.8333, 0.6667, 0.2118], ["Ga", 0.8333, 0.1667, 0.2118], ["N", 0.1667, 0.6667, 0.2249], ["N", 0.3333, 1.0, 0.2249], ["N", 0.1667, 0.1667, 0.2249], ["N", 0.3333, 0.5, 0.2249], ["N", 0.5, 0.8333, 0.2249], ["N", 0.5, 0.3333, 0.2249], ["N", 0.6667, 0.6667, 0.2249], ["N", 0.8333, 1.0, 0.2249], ["N", 0.6667, 0.1667, 0.2249], ["N", 0.8333, 0.5, 0.2249], ["N", 0.0, 0.8333, 0.2249], ["N", 1.0, 0.3333, 0.2249], ["H", 0.3333, 1.0, 0.2457], ["H", 0.1667, 0.1667, 0.2457], ["H", 0.3333, 0.5, 0.2457], ["H", 0.5, 0.8333, 0.2457], ["H", 0.6667, 0.6667, 0.2457], ["H", 0.6667, 0.1667, 0.2457], ["H", 0.8333, 0.5, 0.2457], ["H", 0.0, 0.8333, 0.2457], ["H", 1.0, 0.3333, 0.2457], ["O", 0.8525, 0.1602, 0.6114], ["In", 0.3385, 0.013, 0.6286], ["In", 0.6721, 0.3459, 0.8871], ["O", 0.161, 0.0872, 0.8643], ["In", 0.3367, 0.511, 0.6324], ["O", 0.992, 0.6724, 0.6537], ["N", 0.633, 0.9751, 0.9123], ["Mg", 0.9627, 0.3626, 0.8841], ["O", 0.1328, 0.7742, 0.7528], ["O", 0.9988, 0.6906, 0.9137], ["O", 0.8827, 0.3305, 0.753], ["N", 0.4821, 0.3071, 0.808], ["O", 0.0287, 0.2059, 0.9122], ["Mg", 0.3139, 0.5942, 0.8817], ["In", 0.6388, 0.8115, 0.8887], ["N", 0.9771, 0.6233, 0.709], ["Mg", 0.3333, 0.0034, 0.9491], ["O", 0.6873, 0.5035, 0.6595], ["Mg", 0.1474, 0.9673, 0.7561], ["Mg", 0.9988, 0.3227, 0.9418], ["Mg", 0.8353, 0.5161, 0.6295], ["O", 0.9777, 0.5025, 0.8541], ["In", 0.9718, 0.3747, 0.819], ["Mg", 0.6656, 0.6565, 0.9427], ["O", 0.9191, 0.1779, 0.7936], ["O", 0.5003, 0.5011, 0.963], ["O", 0.6781, 0.8294, 0.9617], ["N", 0.6641, 0.4913, 0.9174], ["In", 0.0176, 0.3591, 0.6281], ["O", 0.3497, 0.2789, 0.9134], ["In", 0.1764, 0.8118, 0.7093], ["N", 0.0138, 0.0134, 0.9573], ["N", 0.505, 0.1624, 0.8685], ["N", 0.6577, 0.9838, 0.6634], ["N", 0.3836, 0.364, 0.7016], ["O", 0.1679, 0.833, 0.9625], ["O", 0.6634, 0.8243, 0.6109], ["In", 0.4674, 0.4505, 0.8342], ["Mg", 0.8449, 0.5538, 0.8359], ["In", 0.0678, 0.9343, 0.8349], ["Mg", 0.678, 0.1619, 0.9413], ["In", 0.83, 0.9822, 0.6367], ["O", 0.1201, 0.5534, 0.7933], ["Mg", 0.8603, 0.6904, 0.6832], ["N", 0.4891, 0.6261, 0.8133], ["Mg", 0.6478, 0.7932, 0.6862], ["In", 0.3139, 0.5452, 0.7877], ["O", 0.7895, 0.7837, 0.7108], ["O", 0.5038, 0.663, 0.658], ["N", 0.1328, 0.4457, 0.7206], ["Mg", 0.3171, 0.1238, 0.8874], ["O", 0.0149, 0.034, 0.755], ["In", 0.1512, 0.6485, 0.941], ["In", 0.0251, 0.5206, 0.6796], ["Mg", 0.1521, 0.1614, 0.6242], ["Mg", 0.5211, 0.8606, 0.7464], ["N", 0.2437, 0.3378, 0.7743], ["O", 0.6774, 0.3346, 0.6124], ["O", 0.3911, 0.922, 0.7184], ["O", 0.3118, 0.9732, 0.9104], ["O", 0.9703, 0.2443, 0.8527], ["In", 0.3311, 0.5366, 0.6994], ["In", 0.491, 0.4726, 0.8934], ["O", 0.9917, 0.9889, 0.6106], ["O", 0.646, 0.3068, 0.9627], ["Mg", 0.7322, 0.7344, 0.8283], ["Mg", 0.347, 0.5134, 0.9457], ["In", 0.2109, 0.7839, 0.7919], ["O", 0.9172, 0.1419, 0.715], ["O", 0.6181, 0.2203, 0.7098], ["O", 0.9674, 0.7451, 0.8581], ["N", 0.3292, 0.1795, 0.6112], ["Mg", 0.1814, 0.193, 0.9404], ["Mg", 0.5093, 0.331, 0.6279], ["O", 0.1776, 0.3471, 0.9605], ["O", 0.6285, 0.0683, 0.7524], ["O", 0.6053, 0.4987, 0.75], ["N", 0.1785, 0.4709, 0.6622], ["Mg", 0.9752, 0.8108, 0.6277], ["Mg", 0.8228, 0.6668, 0.8903], ["Mg", 0.9428, 0.9748, 0.7178], ["Mg", 0.8727, 0.9768, 0.7822], ["In", 0.9953, 0.8322, 0.9417], ["O", 0.6788, 0.8655, 0.849], ["Mg", 0.6636, 0.6572, 0.6327], ["O", 0.4994, 0.4969, 0.612], ["O", 0.326, 0.6722, 0.6105], ["In", 0.4698, 0.972, 0.8862], ["O", 0.5086, 0.7124, 0.7189], ["Mg", 0.1249, 0.2348, 0.8743], ["O", 0.8146, 0.6582, 0.6088], ["Mg", 0.4974, 0.3365, 0.9457], ["N", 0.6598, 0.5356, 0.8599], ["O", 0.8916, 0.9328, 0.8196], ["O", 0.1555, 0.842, 0.6094], ["N", 0.0011, 0.516, 0.6105], ["N", 0.5154, 0.0108, 0.6118], ["In", 0.558, 0.8387, 0.8076], ["O", 0.8343, 0.1612, 0.961], ["O", 0.1382, 0.5356, 0.9022], ["Mg", 0.0333, 0.271, 0.6861], ["N", 0.4347, 0.1654, 0.6645], ["O", 0.3438, 0.1423, 0.7536], ["In", 0.8513, 0.0152, 0.9336], ["Mg", 0.2979, 0.1746, 0.7921], ["In", 0.8209, 0.4758, 0.9408], ["O", 0.8237, 0.8102, 0.6556], ["O", 0.1743, 0.3345, 0.6087], ["O", 0.643, 0.0509, 0.8154], ["In", 0.5754, 0.1996, 0.828], ["O", 0.3326, 0.169, 0.9626], ["Mg", 0.6607, 0.6986, 0.7422], ["O", 0.3195, 0.8476, 0.6577], ["In", 0.5058, 0.8307, 0.9431], ["O", 0.8769, 0.31, 0.6628], ["In", 0.5706, 0.357, 0.6892], ["O", 0.5052, 0.0098, 0.9621], ["O", 0.8051, 0.642, 0.8052], ["In", 0.1084, 0.6902, 0.877], ["N", 0.8093, 0.315, 0.9118], ["O", 0.3229, 0.7733, 0.8687], ["In", 0.4965, 0.8346, 0.6342], ["In", 0.2518, 0.1541, 0.6849], ["O", 0.1273, 0.9748, 0.7083], ["O", 0.0855, 0.153, 0.6622], ["In", 0.4969, 0.0213, 0.6825], ["O", 0.8289, 0.6633, 0.9629], ["N", 0.9898, 0.4833, 0.9613], ["In", 0.0307, 0.5385, 0.7444], ["N", 0.3299, 0.6726, 0.9608], ["N", 0.472, 0.6409, 0.9104], ["Mg", 0.8307, 0.0636, 0.8343], ["Mg", 0.1604, 0.6908, 0.6299], ["In", 0.6745, 0.4552, 0.7867], ["O", 0.8072, 0.8135, 0.9119], ["Mg", 0.7712, 0.1926, 0.7246], ["In", 0.045, 0.257, 0.7529], ["N", 0.7711, 0.3536, 0.8094], ["O", 0.3876, 0.7742, 0.7787], ["Mg", 0.7508, 0.1871, 0.7824], ["N", 0.1949, 0.9595, 0.801], ["Mg", 0.4835, 0.1031, 0.7397], ["In", 0.3905, 0.3525, 0.7449], ["O", 0.3107, 0.4224, 0.8651], ["O", 0.6776, 0.8446, 0.7697], ["In", 0.6911, 0.1697, 0.6345]]}, "definitions": "The barrier for holes is the channel's valence edge less the insulator's, and that for electrons is the insulator's conduction edge less the channel's. By our own rule, the glass's valence edge passes over one filled level for every 20 anions, which in oxides usually puts it 0.2 to 0.7 eV under the highest, and with nitrogen can put it further. Its conduction edge passes over up to as many empty levels that are spread over fewer than ten atoms.", "run_times": ["r²SCAN and HSE06 on the channel's crystal (4 atoms): 11 s on 16 vCPUs (Intel Xeon).", "melt, quench and vibrations of the glass with PET-MAD, 6 runs (129 atoms): 2,759 to 9,481 s each on 4 vCPUs (AMD EPYC).", "r²SCAN relaxation of the glass in the DFT code, with no result, 2 runs: 145 to 755 s each on 16 vCPUs (AMD EPYC).", "r²SCAN relaxation of the glass in the DFT code, 4 runs (129 atoms): 203 to 633 s each on 16 vCPUs (AMD EPYC, Intel Xeon).", "levels of the glass in the DFT code, once with HSE06 and twice with dielectric-dependent PBE0, 4 runs (129 atoms): 451 to 927 s each on 16 vCPUs (AMD EPYC, Intel Xeon).", "melt and quench of the insulator on the channel with PET-MAD, 10 runs (314 atoms): 1,053 to 3,065 s each on 16 vCPUs (AMD EPYC, Intel Xeon).", "r²SCAN relaxation of the stack in the DFT code, 10 runs (404 atoms): 424 to 1,128 s each on 16 vCPUs (AMD EPYC, Intel Xeon)."]}